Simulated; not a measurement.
{"material": "rutile TiO₂, as a (111) film strained 25% of the way to the lattice of SnO₂", "wanted": "its permittivity, soft modes and gap, as a capacitor's dielectric", "series": ["rutile TiO₂, as a (hkl) film strained 25% of the way to the lattice of SnO₂: the film's plane changes", "rutile TiO₂, as a (111) film strained 25% of the way to the lattice of an electrode: the electrode changes", "rutile TiO₂, as a (111) film strained towards the lattice of SnO₂: the share of the misfit changes"], "method": "Plane-wave PAW DFT in VASP 6.6.1 (a patched build, r10), at 0 K and without spin, in a neutral periodic cell, Ti₈O₁₆. It has a cutoff of 600 eV, mostly the GW potentials, a correction for Pulay stress, and 16 k-points, moved a quarter of a step off Γ. The learned potential PET-MAD searched for distortions from 33 shaken starts, and PBEsol relaxed its lowest minimum. As that was polar, PBEsol also relaxed three starts with rutile's vibration at (½, ½, ¼) in place of the polar shift, and went on from one that ended lower. Each functional relaxed the atoms and the lattice itself, and went on downhill wherever a vibration at Γ was unstable, alone or with a strain, whose stiffness was taken from the learned potential. So only distortions with this cell's period were tried. The film is a bulk cell with no surfaces, which can stretch and shear out of its plane. Its strain is counted from the stress-free cell's lattice in the same functional, made tetragonal at its own volume, and is positive in tension. The electrode gives only its lattice, which is relaxed in that functional without spin. The misfit is between the two crystals' lattices, each averaged to its ideal phase's symmetry. Force constants are by central differences: along all 69 directions in PBEsol, and along the soft and polar ones (14 in r²SCAN+rVV10 and 18 in the LDA) in the others, with PBEsol's between the rest. Optical permittivities and Born charges are by perturbation theory, which VASP doesn't have for meta-GGAs. So each permittivity that is labelled r²SCAN+rVV10 has that functional's structure and forces, but PBEsol's optical part and Born charges on that structure. For fields of 1 MV/cm, the atoms are relaxed at fixed strain under the field's forces on their zero-field Born charges, with the symmetry that the field leaves. Gaps are on a finer mesh through Γ. A hybrid's is for the r²SCAN+rVV10 structure, as PBEsol's gap there plus the hybrid's change from it on a coarse mesh. The dielectric-dependent hybrid is PBE0 with its share of exact exchange set to 1 over PBEsol's mean optical permittivity there.", "definitions": "Permittivities are relative and at fixed strain, for one domain with classical ions at 0 K, and have no part from moving walls, hopping defects or carriers. a, b and c are the conventional axes of the ideal rutile structure, as this cell deforms them. Where it shears them, values along a, b and c are along the three perpendicular directions that lie nearest to them. A mean is a third of the trace. A numerical range is for every force constant being 0.1 eV/Å² stiffer or softer, and a permittivity is given as over a value where a direction that carries a dipole is too flat to resolve. The permittivity between two fields is the change in electric displacement over the change in field, each applied to the relaxed cell. An axis's soft mode is the lowest transverse vibration that gives at least a tenth of the ions' permittivity along it, or else the one that gives most. Where several give about a tenth, a slight change in the forces can change which that is. Even with no strain, a film's plane can split equal vibrations, and so their share. A negative frequency is an imaginary one. A polar distortion is one that allows a polarisation which the ions on their ideal sites wouldn't, and may be only a dopant's off-centring. Shifts are from the nearest ideal sites, less the anions' mean shift. Their polarisation has no part from the electrons, and includes that of the atoms that move around a dopant or vacancy, which isn't ferroelectricity. Space groups hold within 0.012 Å, and coordinations are Hoppe's effective ones. A cell's framework is the bonds of the cations on Ti's sites, up to 1.3 times each one's mean length. The cell counts as its phase while it keeps most of the ideal framework's bonds, gains few others, and keeps roughly its shape, so it may be tilted, distorted, or rebuilt around a dopant.", "known_errors": ["Against measurements, where the first method is judged by marks that were set beforehand. In these checks alone, a cell with any polar distortion counts as having a 1/ε of 0, since none of the measured crystals is ferroelectric.", "1/ε of rutile, anatase, SnO₂ and GeO₂ at room temperature, in r²SCAN+rVV10, PBEsol and the LDA: 7 values are off by a mean 27%, 31% and 21%, or with signs −23%, −31% and −19% (mark 20%). That misses.", "1/ε of rutile, titanates and BaZrO₃ under 50 K, in r²SCAN+rVV10, PBEsol and the LDA: 6 values are off by a mean 32%, 49% and 31%, or with signs −27%, −49% and −2.7% (mark 20%). That misses.", "1/ε between undoped oxides or their axes, in r²SCAN+rVV10, PBEsol and the LDA: 20 changes are off by 23%, 24% and 26% of their mean size (mark 50%); the sign is right in 20, 20 and 20 of 20 (mark 80%). That passes. Scored again afterwards, with each polar cell's own permittivity: 20 changes are off by 24%, 26% and 26% of their mean size; the sign is right in 20, 19 and 20 of 20.", "Anatase's soft mode under strain, with no measurement on strained rutile, in r²SCAN+rVV10, PBEsol and the LDA: 3 changes are off by 113%, 121% and 62% of their mean size (mark 50%); the sign is right in 3, 3 and 3 of 3 (mark 100%). That misses.", "SrTiO₃'s permittivity between ±1 MV/cm at room temperature, from a fit that is probably extrapolated, and which of two directions in rutile a field lowers more, in r²SCAN+rVV10, PBEsol and the LDA: 1 value is off by 39%, 54% and 17%, or with signs 39%, 54% and 17% (mark 30%); the sign is right in 1, 1 and 1 of 1 (mark 100%). That misses.", "Undoped oxides' soft modes at room temperature, in r²SCAN+rVV10, PBEsol and the LDA: 11 values are off by a mean 17%, 27% and 15%, or with signs −14%, −27% and −9% (mark 15%). That misses.", "Lattice constants from rutile to RuO₂, IrO₂ and SnO₂, in r²SCAN+rVV10, PBEsol and the LDA: 6 changes are off by 10%, 17% and 16% of their mean size (mark 20%); the sign is right in 6, 6 and 6 of 6 (mark 100%). That passes.", "Undoped oxides' lattice constants at room temperature, in r²SCAN+rVV10, PBEsol and the LDA: 12 values are off by a mean 0.2%, 0.3% and 1.2%, or with signs −0.2%, −0.3% and −1.2% (mark 0.5%). That passes.", "Undoped oxides' optical permittivity, which for the first method is PBEsol's on its structure, in r²SCAN+rVV10, PBEsol and the LDA: 7 values are off by a mean 15%, 16% and 15%, or with signs 15%, 16% and 15% (mark 10%). That misses.", "Undoped oxides' gaps, mostly optical ones, in HSE06, the dielectric-dependent hybrid, r²SCAN+rVV10, PBEsol and the LDA: 18 values are off by a mean 8%, 6%, 29%, 42% and 40%, or with signs −2.6%, 3.0%, −29%, −42% and −40% (mark 10%); 11 changes are off by 38%, 20%, 38%, 48% and 43% of their mean size (mark 50%); the sign is right in 10, 11, 10, 9 and 10 of 11 (mark 80%). That passes.", "Undoped rutile TiO₂ is much too soft here. Its permittivity in r²SCAN+rVV10 is about 270 along a and 440 along c, against a measured 90 and 167 at room temperature, and 115 and 251 at 4 K (Samara and Peercy). So it probably turns polar too readily with strain or dopants. In PBEsol even the stress-free crystal distorts, by its vibration at (½, ½, ¼), which the real one doesn't.", "A ferroelectric cell's permittivity is that of one frozen domain. So a dopant or strain that makes it more polar can lower it here, and yet raise it at room temperature, by bringing the Curie point nearer. No such permittivity has a check against measurements.", "A finer k-mesh moved a soft mode's force constant by up to 0.1 eV/Å² in rutile, anatase and SrTiO₃, which is about 3% of a permittivity of 100, and 30% of one of 1,000. Equivalent axes can differ by as much. Four cases were repeated whole on finer meshes, which moved their gaps by under 1%.", "In the first 63 repeats in Quantum ESPRESSO, with other potentials, PBEsol's 1/ε differed by a median 3%. Soft crystals differed more: KTaO₃'s permittivity was about 330 here and 2,500 there, and BaO's 109 and 75.", "The learned potential slightly favours polar forms. Of the first 135 cells that were searched again from another seed, two ended lower, by 1 and 4 meV per formula unit. "], "doubts": ["Some of these results are doubtful; see the notes after them."], "static_permittivity_normal_to_the_film": {"r²SCAN+rVV10": 295, "PBEsol": 361, "LDA": 388}, "static_permittivity_along_a_b_c": {"r²SCAN+rVV10": [276, 276, 630], "PBEsol": [220, 220, 830], "LDA": [398, 398, 1110]}, "mean_static_permittivity": {"r²SCAN+rVV10": 395, "PBEsol": 424, "LDA": 640}, "principal_static_permittivities": {"r²SCAN+rVV10": [225, 228, 730], "PBEsol": [181, 188, 910], "LDA": [258, 304, 1340]}, "optical_permittivity_along_a_b_c": {"PBEsol on the r²SCAN+rVV10 structure": [7.22, 7.22, 8.81], "PBEsol": [7.03, 7.03, 8.69], "LDA": [7.36, 7.36, 8.94]}, "normal to the film": {"static_permittivity's_numerical_range": {"r²SCAN+rVV10": [273, 323], "PBEsol": [318, 423], "LDA": [344, 455]}, "permittivity_between_fields_of_±1_MV_per_cm": {"r²SCAN+rVV10": 288, "PBEsol": 367, "LDA": 261}, "polarisation_gained_in_each_field_uC_per_cm2": {"r²SCAN+rVV10": [25.42, 25.42], "PBEsol": [32.38, 32.38], "LDA": [23.0, 23.0]}, "energy_stored_in_each_field_J_per_cm3": {"r²SCAN+rVV10": [11.32, 11.32], "PBEsol": [10.33, 10.33], "LDA": [9.3, 9.3]}}, "soft_mode_along_a_b_c_per_cm": {"r²SCAN+rVV10": [71, 71, 71], "PBEsol": [67, 67, 67], "LDA": [57, 57, 57]}, "its_share_of_the_ions'_permittivity": {"r²SCAN+rVV10": [0.27, 0.27, 0.32], "PBEsol": [0.26, 0.26, 0.69], "LDA": [0.45, 0.45, 0.83]}, "the_cell's_lowest_and_highest_optical_vibration_per_cm": {"PBEsol": [11, 781]}, "gap_eV": {"r²SCAN+rVV10": 2.22, "PBEsol": 1.9, "LDA": 1.84, "HSE06": 3.41, "dielectric-dependent hybrid": 3.03}, "dielectric-dependent_hybrid's_share_of_exact_exchange": 0.129, "space_group": {"r²SCAN+rVV10": "C2, barely polar", "PBEsol": "C2, barely polar", "LDA": "C2/c"}, "a_b_c_A": {"r²SCAN+rVV10": [4.619, 4.619, 2.953], "PBEsol": [4.632, 4.632, 2.942], "LDA": [4.588, 4.588, 2.92]}, "angles_deg": {"r²SCAN+rVV10": [90.9, 90.9, 90.1], "PBEsol": [90.9, 90.9, 90.1], "LDA": [91.0, 91.0, 90.2]}, "volume_per_formula_unit_A3": {"r²SCAN+rVV10": 31.49, "PBEsol": 31.55, "LDA": 30.72}, "mean_polar_shift_of_Ti_along_a_b_c_A": {"r²SCAN+rVV10": [0.0, 0.0, 0.0], "PBEsol": [0.0, 0.0, 0.0], "LDA": [0.0, 0.0, 0.0]}, "polarisation_of_the_ions'_shifts_by_formal_charges_uC_per_cm2": {"r²SCAN+rVV10": 0.1, "PBEsol": 0.1, "LDA": 0.0}, "as_a_film": {"normal_along_a_b_c": [0.48, 0.48, 0.74], "electrode's_a_c_A": {"r²SCAN+rVV10": [4.747, 3.201], "PBEsol": [4.769, 3.211], "LDA": [4.724, 3.192]}, "strain_of_a_c_that_sets_the_plane_percent": {"r²SCAN+rVV10": [0.89, 2.12], "PBEsol": [0.96, 2.32], "LDA": [0.95, 2.34]}, "mean_stress_in_the_plane_GPa": {"r²SCAN+rVV10": 4.5, "PBEsol": 4.3, "LDA": 5.1}, "energy_over_the_stress-free_cell_meV_per_formula_unit": {"r²SCAN+rVV10": 11.4, "PBEsol": 11.4, "LDA": 13.3}}, "what_explains_them_in_r²SCAN+rVV10": {"by_element": {"Ti": {"mean_bond_A": 1.959, "shortest_bond_A": 1.902, "coordination": 5.9, "largest_shift_A": 0.08, "mean_PBEsol_born_charge_along_a_b_c_e": [6.1, 6.1, 7.62]}, "O": {"largest_shift_A": 0.01, "mean_PBEsol_born_charge_along_a_b_c_e": [-3.05, -3.05, -3.81]}}, "framework's_bonds": {"ideal": 48, "lost": 0, "new": 0}, "valence_edge": {"over_the_mean_potential_at_the_oxygen_cores_eV": 122.76, "elements'_shares": {"O": 0.96}}, "conduction_edge": {"over_the_mean_potential_at_the_oxygen_cores_eV": 124.98, "elements'_shares": {"Ti": 0.96}}}, "changes": {"from": "rutile TiO₂, as a (111) film at 0% biaxial strain", "1000 over the static permittivity normal to the film": {"r²SCAN+rVV10": 0.6, "PBEsol": 1.1, "LDA": -1.1, "methods_agree_on_the_sign": "no"}, "1000 over the mean static permittivity": {"r²SCAN+rVV10": -0.6, "PBEsol": 0.3, "LDA": -2.5, "methods_agree_on_the_sign": "too close to tell"}, "the permittivity between fields of ±1 MV/cm normal to the film": {"r²SCAN+rVV10": 34.0, "PBEsol": 32.0, "LDA": 41.0, "methods_agree_on_the_sign": "yes"}, "the gap, in eV": {"r²SCAN+rVV10": 0.01, "PBEsol": 0.03, "LDA": 0.0, "HSE06": 0.01, "dielectric-dependent hybrid": 0.03, "methods_agree_on_the_sign": "too close to tell"}}, "r²SCAN+rVV10_structure": {"cell_A": [[4.612, 4.612, -0.12], [4.625, -4.625, 0.0], [-4.606, 0.019, -5.846]], "fractional_positions": {"Ti": "0.3809 0.8843 0.7500; 0.1191 0.6343 0.2500; 0.8689 0.3654 0.7497; 0.2500 0.2622 0.5000; 0.6311 0.1157 0.2503; 0.0089 0.9998 0.9999; 0.7500 0.7379 0.5000; 0.4911 0.5000 0.0001", "O": "0.3753 0.1804 0.7501; 0.3750 0.5703 0.7503; 0.0560 0.7513 0.5023; 0.4440 0.7490 0.4977; 0.1250 0.3201 0.2497; 0.1247 0.9302 0.2499; 0.1938 0.4988 0.9981; 0.8751 0.0699 0.7502; 0.8751 0.6799 0.7503; 0.5559 0.2508 0.5020; 0.9441 0.2489 0.4980; 0.6249 0.4296 0.2497; 0.3062 0.0007 0.0019; 0.6940 0.9991 0.9976; 0.6249 0.8198 0.2498; 0.8060 0.5015 0.0024"}}, "notes_on_the_results": {"doubts": ["In r²SCAN+rVV10, PBEsol and the LDA a vibration is so flat that the space group, and the directions of any tilts or polarisation, aren't settled."]}, "run_times": ["a search with the learned potential PET-MAD, 3 runs (12 to 24 atoms): 35 to 68 s each on 16 vCPUs (AMD EPYC).", "PBEsol relaxation in VASP, 13 runs (12 to 24 atoms): 206 to 1,215 s each on 16 vCPUs (AMD EPYC, Intel Xeon).", "PBEsol forces on displaced atoms in VASP, 24 runs (24 atoms): 512 to 1,406 s each on 16 vCPUs (AMD EPYC, Intel Xeon).", "r²SCAN+rVV10 relaxation in VASP, 4 runs (12 to 24 atoms): 706 to 1,492 s each on 16 vCPUs (AMD EPYC, Intel Xeon).", "PBEsol permittivity and Born charges by perturbation theory in VASP, 3 runs (24 atoms): 1,009 to 1,432 s each on 16 vCPUs (AMD EPYC).", "r²SCAN+rVV10 forces on displaced atoms in VASP, 8 runs (24 atoms): 652 to 1,099 s each on 16 vCPUs (AMD EPYC, Intel Xeon).", "r²SCAN+rVV10 relaxation under constant forces in VASP, 4 runs (24 atoms): 1,268 to 1,770 s each on 16 vCPUs (AMD EPYC).", "r²SCAN+rVV10 levels on a fine mesh in VASP (24 atoms): 481 s on 16 vCPUs (Intel Xeon).", "PBEsol relaxation under constant forces in VASP (24 atoms): 1,170 s on 16 vCPUs (Intel Xeon).", "PBEsol levels on a fine mesh in VASP, 3 runs (24 atoms): 260 to 329 s each on 16 vCPUs (AMD EPYC).", "LDA relaxation in VASP, 3 runs (12 to 24 atoms): 479 to 877 s each on 16 vCPUs (AMD EPYC).", "LDA forces on displaced atoms in VASP, 4 runs (24 atoms): 237 to 1,019 s each on 16 vCPUs (AMD EPYC, Intel Xeon).", "LDA permittivity and Born charges by perturbation theory in VASP (24 atoms): 985 s on 16 vCPUs (AMD EPYC).", "LDA relaxation under constant forces in VASP (24 atoms): 677 s on 16 vCPUs (AMD EPYC).", "LDA levels on a fine mesh in VASP (24 atoms): 184 s on 16 vCPUs (AMD EPYC).", "HSE06 single point in VASP, 2 runs (24 atoms): 639 to 667 s each on 32 vCPUs (AMD EPYC).", "dielectric-dependent hybrid single point in VASP (24 atoms): 600 s on 32 vCPUs (AMD EPYC)."]}